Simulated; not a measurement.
{"property": "capture of carriers at a defect's level", "host": "Hf₀.₅Zr₀.₅O₂ in hafnia's polar orthorhombic form, with Hf and Zr in alternate (001) planes", "formula": "HfZrO4", "space_group": "Pc", "defect": "Y on a site of Zr next to a vacancy of O", "symbol": "Y_Zr–v_O", "level": "(+2/+1)", "lies_on": "site 1 of O's 4 kinds (1 Hf and 2 Zr at a mean 2.11 Å in the crystal)", "series": ["Capture at the levels of Y_Zr–v_O in Hf₀.₅Zr₀.₅O₂ in hafnia's polar orthorhombic form, with Hf and Zr in alternate (001) planes", "Capture at the (+2/+1) level of Y_Zr in Hf₀.₅Zr₀.₅O₂ in hafnia's polar orthorhombic form, with Hf and Zr in alternate (001) planes, alone and with a neighbouring defect", "Capture at the (+2/+1) level of v_O in Hf₀.₅Zr₀.₅O₂ in hafnia's polar orthorhombic form, with Hf and Zr in alternate (001) planes, alone and with a neighbouring defect"], "method": "Every value is calculated by DFT, and not measured, in our plane-wave PAW DFT code. Each is under its method's name: the screened hybrid HSE06; DD-r²SCAN, which is r²SCAN with a share of 1/ε∞ = 0.205 of unscreened exact exchange; the middle-range hybrid HISS; or plain r²SCAN, whose gap is too narrow. The cell has 144 sites, on r²SCAN's lattice, with one mean-value k-point and smooth cutoffs centred on 510 eV (HSE06 and HISS) and 540 eV (DD-r²SCAN and r²SCAN). Each charge's start came from a search of many sites, shapes and spins in r²SCAN and HSE06, on an earlier build. HSE06 relaxed those starts. To find two states that a downhill path joins, one charge's structure is then given the other charge and relaxed. Each method relaxed both states at those spins, and followed each along the line through the minima, with closed shells kept unpolarised. Lower electronic states were searched for at both minima's structures, and not at the other points. The points take a looser SCF tolerance than the default, which moved a test's energy by under 0.2 meV. Where the carrier leaves its orbital on the defect, the difference of the two curves is extended as a straight line. Levels have Kumagai and Oba's correction (Phys. Rev. B 89, 195205), and count from that method's own band edges. The ions beyond the cell are added, as a second vibration that a point charge displaces, to the relaxation energies, Huang–Rhys factors, light, barriers and cross-sections. Cross-sections follow Alkauskas, Yan and Van de Walle (Phys. Rev. B 90, 075202), on each method's anharmonic curves. All take HSE06's electron–phonon coupling with the bands within 26 meV of the edge, uncorrected for the cell's charge, and a point charge's Sommerfeld factor at HSE06's harmonic mean mass. That analysis is by our own code. There is no spin–orbit coupling, dispersion term, vibrational entropy or narrowing of the gap by vibrations.", "lab_check": {"result": "This kind missed most of the marks that were set before it was compared with measurements. Only its levels passed. The figures are HSE06's, mostly for Si, Ge and GaN, and no gate oxide or silicon nitride was checked.", "levels": "Passed in HSE06 and DD-r²SCAN, and missed in the other two. 55 of 57 were found, and missed by 0.13 eV on average (10% of the gap), and by up to 0.67. DD-r²SCAN's missed by 0.13, HISS's by 0.18 and r²SCAN's by 0.28. Differences within a host missed by 0.14 eV, which is 90% of their mean size, though those over 0.2 eV had the right sign in 93% of pairs. The only three in oxides (Ga₂O₃ and ZnO) were all about 0.4 eV too shallow (34 to 71% of their depth). HSE06's gaps of GaN and AlN are 8% too narrow, and the other hybrids' 5 to 16% too wide. Oxides' gaps may be further off.", "relaxation_energies": "Missed. 20 were too large by 0.17 eV on average (53% of the measured mean), as an offset and not a factor, and the other hybrids' were larger still. In GaN about 0.07 eV of that comes from how the measured ones are defined. Changes within a host were good to 28%, and those over 0.1 eV had the right sign in 96% of pairs. Ten phonon energies were 37% too low, largely as they leave out the ions beyond the cell.", "light": "Missed. All 16 energies were too low, by 0.45 eV on average (17%; DD-r²SCAN's missed by 12% and HISS's by 11%) and by up to 1.3 in ZnO, though changes over 0.2 eV within a host all had the right sign. Ten widths in GaN were within 11% on average, but their order was unreliable.", "cross_sections": "Missed badly. 30 of 44 got a value. The 16 that release under three times their relaxation energy were off by a median factor of 10, and by up to 10⁵. The other 14 were off by a median factor of about 6,000, and by up to 10¹⁰ or more, nearly all too low, as were all 7 at attractive centres.", "barriers": "Missed. The cross-sections' own had a value for only 11, which missed by 0.02 eV on average, or as much as their size. Of the 16 classical barriers on the curves, 8 were under 0.1 eV, and the rest were 0.12 to 2.3 eV. So a high barrier or a small cross-section here doesn't show that the real capture is slow."}, "known_error": "A random sample, of 69 levels of 25 defects, was repeated in HSE06 in a cell about twice as large, at one k-point. In gaps over 2 eV the levels moved by 0.3% of the gap on average, the relaxation energies by 1.5% of their mean and the barriers by 5% of theirs. In narrower gaps those were 1.3%, 7% and 27%, the last mostly in a few cases. Cross-sections typically moved under twofold, but at worst by over 10⁵ (in Ge). By the later, fuller set of those repeats, about one in nine distances between the minima, and one in seven Huang–Rhys factors, moved by 10% or more. Searching 26 crossings in all coordinates changed their barriers by about 20% of their mean, and lowered 5 by over 0.1 eV. In a small cell, VASP's HSE06 repeated 172 sums of the two relaxation energies to 0.3% of their mean in the wider gaps, and to 0.5% in the narrower. In one more it ended in another electronic state, and was 55% higher. A barrier that rests on an extended curve is rough. Searching 61 defects again, with three times the random moves, found a lower state at 7 of their 183 stable charges (4%).", "definitions": "Q is the mass-weighted distance along the straight line from the higher charge's minimum (x = 0) to the lower's (x = 1). A charge's relaxation energy is its energy at the other's structure above its own minimum. Its phonon energy is from the cell's curvature along Q about that minimum, and its Huang–Rhys factor counts the phonons in its relaxation. A barrier on the curves is the least classical energy at which the two states meet, with the carrier at its band's edge. Tunnelling or a crossing off the line can make a real activation energy far lower, and a repulsive centre's field adds to it. Marcus's is (released − λ)²/4λ, for the mean relaxation energy λ, where the two are within twofold. A capture is inverted if it releases more than the final charge's relaxation energy. Light's energies are vertical ones, between the level and that band's edge. They're given where they lie in the gap and both charges keep the carrier on the defect, and don't show that it glows. A width is at half height, for a Gaussian. It takes one vibration along the line for all those in the cell, and so is narrower than they would give wherever soft and stiff ones both take part. A cross-section is for direct capture by many phonons alone, into one final structure, and is the coefficient over √(3kT/m), with the density-of-states mass. It leaves out capture through excited or hydrogen-like states, other vibrations, Auger capture and light, so a real one can be far larger. The carrier is taken to be in its band, though many oxides trap holes by themselves. A host's atom between the sites, with an empty site beside it, has sometimes just swung aside by about 1 Å, with its bonds whole. A small v is a vacancy.", "notes_with_values_in_HSE06_unless_they_name_another_method": ["In this host HSE06 traps a hole with no defect, about 0.35 eV from its band's edge. So a defect binds one only by as much as its level is deeper than that.", "Some of these results are doubtful; see the notes after them."], "band_gap_eV": {"HSE06": 5.62, "DD-r²SCAN": 6.33, "HISS": 6.49, "r²SCAN": 4.47}, "level_above_valence_band_eV": {"HSE06": 0.44, "DD-r²SCAN": 0.79, "HISS": 0.87, "r²SCAN": -0.15}, "distance_between_the_minima_u½Å": {"HSE06": 3.18, "DD-r²SCAN": 3.2, "HISS": 3.34, "r²SCAN": 2.67}, "longest_move_of_an_atom_Å": {"HSE06": 0.21, "DD-r²SCAN": 0.15, "HISS": 0.16, "r²SCAN": 0.18}, "part_of_each_relaxation_energy_from_ions_beyond_the_cell_eV": 0.29, "states": [{"charge": 2, "net_spin_μB": 1, "structure_in_HSE06": "One Y lies on a 7-fold site of Zr, with 7 O at 2.18 to 2.79 Å. A 3-fold site of O is empty, 2.11 Å from the Y.", "relaxation_is_a_rough_one_from_an_extended_curve_in": "HSE06, DD-r²SCAN, HISS and r²SCAN", "relaxation_energy_eV": {"HSE06": 1.04, "DD-r²SCAN": 1.15, "HISS": 1.35, "r²SCAN": 0.88}, "phonon_energy_meV": {"HSE06": 27, "DD-r²SCAN": 28, "HISS": 29, "r²SCAN": 23}, "Huang_Rhys_factor": {"HSE06": 31.0, "DD-r²SCAN": 34.0, "HISS": 41.0, "r²SCAN": 30.0}}, {"charge": 1, "net_spin_μB": 0, "structure_in_HSE06": "One Y lies on a 7-fold site of Zr, with 7 O at 2.17 to 2.89 Å. A 3-fold site of O is empty, 2.12 Å from the Y.", "relaxation_energy_eV": {"HSE06": 1.48, "DD-r²SCAN": 1.42, "HISS": 1.48, "r²SCAN": 1.06}, "phonon_energy_meV": {"HSE06": 31, "DD-r²SCAN": 31, "HISS": 31, "r²SCAN": 30}, "Huang_Rhys_factor": {"HSE06": 42.0, "DD-r²SCAN": 40.0, "HISS": 42.0, "r²SCAN": 29.0}}], "electron_capture": {"reaction": "Y_Zr–v_O(+2) + e⁻ → Y_Zr–v_O(+1)", "centre": "attractive", "energy_released_eV": {"HSE06": 5.18, "DD-r²SCAN": 5.54, "HISS": 5.62, "r²SCAN": 4.61}, "barrier_rests_on_an_extended_curve_in": "r²SCAN", "barrier_on_the_curves_eV": {"DD-r²SCAN": "over 2.5", "HISS": "over 2.5"}, "Marcus's_barrier_eV": {"HSE06": "over 2.5", "DD-r²SCAN": "over 2.5", "HISS": "over 2.5", "r²SCAN": "over 2.5"}, "emitted_light_eV": {"HSE06": 3.7, "DD-r²SCAN": 4.13, "HISS": 4.15, "r²SCAN": 3.56}, "its_width_at_0_K_eV": {"HSE06": 0.61, "DD-r²SCAN": 0.58, "HISS": 0.57, "r²SCAN": 0.55}, "doubts_on_the_cross_section": "In HSE06 the capture releases over three times its relaxation energy, where one vibration gives far too little, and other routes usually take over. The coupling along the line is very weak, as it is where symmetry forbids it, so other vibrations, or a band just past the edge, may carry the capture. An attractive centre often captures much faster through its hydrogen-like states.", "direct_multiphonon_cross_section_at_300_K_cm²": {"HSE06": "under 1e-24", "DD-r²SCAN": "under 1e-24", "HISS": "under 1e-24", "r²SCAN": "under 1e-24"}, "in_HSE06": {"coupling_eV_per_u½Å": 0.0033, "coupling_taken_at": "Y_Zr–v_O(+2)", "Sommerfeld_factor_at_300_K": 18.0}}, "hole_capture": {"reaction": "Y_Zr–v_O(+1) + h⁺ → Y_Zr–v_O(+2)", "centre": "repulsive", "energy_released_eV": {"HSE06": 0.44, "DD-r²SCAN": 0.79, "HISS": 0.87, "r²SCAN": -0.15}, "barrier_rests_on_an_extended_curve_in": "DD-r²SCAN, HISS and r²SCAN", "barrier_on_the_curves_eV": {"DD-r²SCAN": 0.04, "HISS": 0.05}, "Marcus's_barrier_eV": {"HSE06": 0.13, "DD-r²SCAN": 0.05, "HISS": 0.05, "r²SCAN": 0.32}, "absorbed_light_that_frees_the_carrier_eV": {"HSE06": 1.92, "DD-r²SCAN": 2.2, "HISS": 2.35, "r²SCAN": 0.91}, "direct_multiphonon_cross_section_at_300_K_cm²": {"HSE06": 1.6e-17, "DD-r²SCAN": 2.5e-16, "HISS": 1.5e-16, "r²SCAN": 2.7e-21}, "its_range_among_the_hybrids_in_decades": 1.2, "in_HSE06": {"coupling_eV_per_u½Å": 0.041, "coupling_taken_at": "Y_Zr–v_O(+2)", "Sommerfeld_factor_at_300_K": 0.016, "coefficient_at_300_K_cm³_per_s": 1.2e-10, "cross_section_cm²": {"150 K": 1e-18, "450 K": 6e-17}, "its_activation_energy_near_300_K_eV": 0.09}}, "agreement_between_methods": {"the_level_lies": {"in the gap's lower half": "HSE06, DD-r²SCAN and HISS", "outside the gap": "r²SCAN"}, "the_lower_barrier_on_the_curves_is": {"the hole's": "HSE06, DD-r²SCAN, HISS and r²SCAN"}, "the_electron's_capture_is": {"inverted": "HSE06, DD-r²SCAN, HISS and r²SCAN"}, "the_hole's_capture_is": {"not inverted": "HSE06, DD-r²SCAN, HISS and r²SCAN"}, "range_of_λ_among_the_hybrids_as_percent_of_its_mean": 12}, "atoms_in_HSE06": {"orbital_that_takes_the_carrier": "By Löwdin's projections at x = 0.5 and one k-point, which can make like atoms differ, it has 43% on O7 (mostly p) and 32% on O10 (mostly p), and 9% on the half of the atoms that is furthest from the defect.", "bonds_and_near_distances_that_change_most_Å_from_+2_to_+1": ["O7–O10 2.30 → 2.67", "O10–Hf4 2.346 → 2.137", "Hf3–O7 2.112 → 2.008", "O7–Y1 2.342 → 2.241", "O8–Y1 2.787 → 2.886", "Hf2–O11 2.184 → 2.264", "Zr1–O12 2.822 → 2.900", "Hf1–Y1 3.997 → 4.032"], "shortest_distances_between_a_vacancy's_neighbours_Å": ["Hf–Zr 3.82 → 3.82 (3.42 in the perfect crystal)", "Zr–Y 3.96 → 3.97 (3.76 in the perfect crystal)", "Hf–Y 4.00 → 4.03 (3.72 in the perfect crystal)"], "columns": "atom | place at x = 0, in Å from the defect's middle | move to x = 1, in Å | moments at x = 0 and 1, in μB | Bader charges likewise", "nearest_atoms": ["Y1 | -0.42 0.88 0.40 | 0.00 -0.01 0.04 | 0.01 0.00 | 2.26 2.25", "O1 | 1.14 -2.85 -0.92 | 0.01 -0.02 -0.02 | 0.00 0.00 | -1.40 -1.41", "O2 | 1.00 1.93 1.68 | 0.02 0.00 0.00 | 0.00 0.00 | -1.39 -1.39", "O3 | -1.69 2.20 1.66 | -0.02 0.01 0.00 | 0.00 0.00 | -1.39 -1.39", "O4 | -2.04 -0.33 -0.53 | -0.06 0.03 0.05 | 0.00 0.00 | -1.39 -1.39", "O5 | -1.55 2.24 -0.97 | 0.00 0.00 0.00 | 0.00 0.00 | -1.40 -1.40", "O6 | 1.17 1.83 -0.97 | 0.00 0.00 0.00 | 0.00 0.00 | -1.40 -1.40", "O7 | -1.23 -0.34 2.22 | 0.16 0.11 0.05 | 0.52 0.00 | -1.05 -1.38", "Hf1 | -0.18 -1.97 -2.39 | 0.02 -0.01 -0.01 | 0.00 0.00 | 2.74 2.73", "Zr1 | 2.40 -1.90 0.43 | 0.00 -0.01 0.00 | 0.00 0.00 | 2.71 2.70", "O8 | 1.35 -0.71 1.85 | 0.13 -0.03 0.04 | 0.03 0.00 | -1.41 -1.41", "O9 | 2.93 -0.20 -0.47 | 0.01 -0.01 0.01 | 0.00 0.00 | -1.37 -1.38", "Hf2 | -2.77 0.94 2.96 | 0.03 -0.13 -0.05 | -0.01 0.00 | 2.78 2.78", "Hf3 | -0.08 -1.98 2.90 | -0.02 0.10 -0.01 | 0.01 0.00 | 2.78 2.77", "O10 | -3.48 -0.80 2.09 | -0.17 -0.05 0.02 | 0.37 0.00 | -1.15 -1.38", "O11 | -1.46 2.20 4.17 | -0.01 -0.01 0.00 | 0.00 0.00 | -1.38 -1.38", "O12 | 4.10 -0.31 2.02 | 0.06 0.03 0.02 | 0.00 0.00 | -1.40 -1.39", "O13 | -6.20 -0.21 2.15 | -0.08 0.01 -0.01 | 0.02 0.00 | -1.37 -1.38", "Hf4 | -5.38 -1.92 2.88 | 0.01 0.04 -0.03 | 0.01 0.00 | 2.78 2.78"]}, "curves_in_HSE06": {"columns": "x | Q in u½Å | the cell's energy in eV above its own minimum, of Y_Zr–v_O(+2) | of Y_Zr–v_O(+1). Brackets mark a point that the curve leaves out, as one charge's electrons are changing their state there or before it, and a dash one that wasn't obtained.", "points": ["-1.52 | -4.83 | 2.633 | (7.929)", "-1.15 | -3.67 | 1.426 | 5.815", "-0.78 | -2.49 | 0.621 | 3.919", "-0.41 | -1.29 | 0.157 | 2.390", "0.00 | 0.00 | 0.000 | 1.193", "0.25 | 0.79 | 0.054 | 0.667", "0.50 | 1.59 | 0.206 | 0.296", "0.75 | 2.38 | 0.433 | 0.074", "1.00 | 3.18 | (0.633) | 0.000", "1.34 | 4.27 | (0.752) | 0.141", "1.71 | 5.44 | (1.185) | 0.605", "2.07 | 6.60 | (1.957) | 1.410", "2.45 | 7.78 | (3.128) | 2.617"]}, "host_crystal": {"primitive_cell_Å": ["0.0000 5.0511 0.0000", "-0.0077 0.0000 5.0781", "5.2654 0.0000 -0.0080"], "supercell_matrix": [[-2, 1, -1], [1, -2, -1], [-1, -2, 1]], "nearest_image_Å": 12.5, "means_over_directions_in_r²SCAN": {"optical_permittivity": 4.88, "static_permittivity": 23.6, "mean_longitudinal_optical_phonon_meV": 83}, "masses_of_one_band_and_valley_in_HSE06": {"electron": {"density_of_states": 1.8, "harmonic_mean": 1.8}, "hole": {"density_of_states": 2.5, "harmonic_mean": 1.7}}}, "notes_on_the_results": {"notes_with_values_in_HSE06_unless_they_name_another_method": ["In r²SCAN the level lies outside the gap, so one of the two charges would give up its carrier to a band.", "With no defect, this host traps two holes in HSE06 as an O–O bond, and this level is little deeper than that, if at all. "]}, "run_times": ["HSE06 relaxation and search for lower electronic states in our DFT code, 3 runs (143 atoms): 26 to 46 s each on one H100.", "HSE06 in our DFT code: both charges' relaxations, the points of both curves, and the searches for lower electronic states (143 atoms): 268 s on one H100.", "HSE06 relaxation of the perfect supercell, and band edges in the primitive cell, in our DFT code (144 atoms): 24 s on one H200.", "HSE06 electron–phonon couplings with the band edges in our DFT code (143 atoms): 106 s on one H100.", "DD-r²SCAN in our DFT code: both charges' relaxations, the points of both curves, and the searches for lower electronic states (143 atoms): 381 s on one H100.", "DD-r²SCAN relaxation of the perfect supercell, and band edges in the primitive cell, in our DFT code (144 atoms): 24 s on one H200.", "HISS in our DFT code: both charges' relaxations, the points of both curves, and the searches for lower electronic states (143 atoms): 304 s on one H100.", "HISS relaxation of the perfect supercell, and band edges in the primitive cell, in our DFT code (144 atoms): 34 s on one H200.", "r²SCAN in our DFT code: both charges' relaxations, the points of both curves, and the searches for lower electronic states (143 atoms): 943 s on 32 vCPUs (Intel Xeon 6975P-C).", "r²SCAN relaxation of the perfect supercell, and band edges in the primitive cell, in our DFT code (144 atoms): 17 s on 32 vCPUs (AMD EPYC)."]}